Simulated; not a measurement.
{"material": "amorphous Ba₀.₅Y₀.₅O₁.₀₇N₀.₁₂ on Si", "family": "amorphous insulators on silicon, germanium and other cubic channels", "design": {"channel": "Si", "host": "Y", "guest": "Ba", "share": 0.5, "nitrogen": 0.1}, "what": "one cell of amorphous Ba₀.₅Y₀.₅O₁.₀₇N₀.₁₂", "formula": "Ba21Y21N5O45", "method": "Quenched from the melt with the learned potential PET-MAD, which also gave the vibrations, and relaxed with its cell in r²SCAN (our DFT code). The gap with vibrations is from one snapshot, so its difference from the gap at rest is noisy. A gap is at Γ. It passes over one filled level for every 20 anions, and up to as many empty ones that are spread over fewer than ten atoms. The optical permittivity is from r²SCAN in VASP.", "check_against_measurements": {"summary": "This method failed its check, against internal photoemission from one group on 12 channels and photoemission from seven groups on silicon. Between channels, a change in the insulator's conduction edge over the channel's valence edge was 0.68 eV off (root mean square), where 0.5 was allowed and predicting no change gives 0.70. A change of insulator was 0.69 eV off for electrons, against 0.64, and 0.87 for holes, against 0.92. Without silica, both were about twice as far off as predicting no change. Against internal photoemission, the conduction edges of insulators other than silica lay 0.5 eV too low on silicon, on average, and 0.5 eV too high on germanium. Barriers for holes were 0.7 eV too high on average, and Al₂O₃'s and HfO₂'s on silicon 0.9 to 2.3 eV too high. Nine of the alloy channels weren't compared, SiGe among them. The channel's gap, which the barrier for electrons subtracts, is unchecked, as are the density, the permittivity and the bonds.", "properties": {}}, "caveats": ["By our own rule, a cell is partly crystallised if its cations' strongest Bragg peak is over half a perfect crystal's. Glassy ones have 0.15 to 0.4 of it, and some lie between.", "The hybrid's gaps of these glasses can miss those of real films by about 2 eV either way. Silica's is 9.9 eV against a measured 8.9 (Afanas'ev and Stesmans, 2000)."], "quench_ps": 13.8, "partly_crystallised": false, "density_g_cm3": 4.973, "optical_permittivity_zz": 3.918, "gap_ev": {"r2scan": 1.302, "hse06": 3.009, "dielectric_dependent_pbe0": 3.772, "dielectric_dependent_pbe0_with_vibrations": 3.131}, "cations": {"Ba": {"anions_around": 5.095, "median_bond_angstrom": 2.691}, "Y": {"anions_around": 5.381, "median_bond_angstrom": 2.28}}, "largest_force_left_ev_angstrom": 0.061, "structure_from_learned_potential": {"lattice_angstrom": [[12.463, 0.0, 0.0], [0.0, 12.463, 0.0], [0.0, 0.0, 12.463]], "sites_fractional": [["O", 0.9566, 0.1869, 0.4526], ["Ba", 0.9211, 0.5274, 0.843], ["O", 0.532, 0.5396, 0.7517], ["O", 0.3421, 0.0154, 0.0627], ["O", 0.042, 0.0295, 0.8937], ["Y", 0.4482, 0.3919, 0.8135], ["O", 0.847, 0.395, 0.4354], ["Ba", 0.2529, 0.6253, 0.8933], ["Ba", 0.3021, 0.9107, 0.2557], ["Ba", 0.9509, 0.8446, 0.8161], ["N", 0.3028, 0.6558, 0.6318], ["O", 0.2585, 0.7117, 0.2715], ["Y", 0.1422, 0.5816, 0.6561], ["Ba", 0.2497, 0.3982, 0.4221], ["Y", 0.4436, 0.5469, 0.5898], ["O", 0.1013, 0.6587, 0.4891], ["O", 0.2258, 0.1968, 0.5148], ["Y", 0.3029, 0.1627, 0.1543], ["O", 0.0639, 0.662, 0.7912], ["Ba", 0.9811, 0.8261, 0.4633], ["Y", 0.2296, 0.3114, 0.6635], ["Y", 0.1958, 0.3539, 0.9156], ["O", 0.4479, 0.0544, 0.3706], ["O", 0.3368, 0.8018, 0.9012], ["O", 0.2133, 0.2806, 0.2692], ["Y", 0.9789, 0.19, 0.8586], ["O", 0.1222, 0.2319, 0.7747], ["O", 0.7592, 0.4422, 0.9587], ["Y", 0.6646, 0.8511, 0.8162], ["O", 0.7734, 0.9755, 0.8298], ["Ba", 0.4794, 0.1266, 0.739], ["Ba", 0.1076, 0.6391, 0.1791], ["Ba", 0.6226, 0.5991, 0.9355], ["N", 0.1543, 0.9785, 0.4499], ["O", 0.473, 0.8308, 0.1662], ["N", 0.0758, 0.4236, 0.567], ["Y", 0.5957, 0.3543, 0.0803], ["O", 0.6215, 0.8538, 0.6434], ["Ba", 0.0896, 0.0528, 0.6407], ["O", 0.5478, 0.5133, 0.1296], ["O", 0.654, 0.751, 0.3012], ["Ba", 0.6154, 0.3328, 0.52], ["O", 0.3331, 0.2564, 0.8069], ["O", 0.772, 0.7054, 0.8176], ["Y", 0.8551, 0.332, 0.0535], ["O", 0.3133, 0.0139, 0.6716], ["Ba", 0.4687, 0.6519, 0.2703], ["O", 0.8159, 0.2117, 0.9404], ["O", 0.6493, 0.2202, 0.6806], ["O", 0.8145, 0.4267, 0.6926], ["O", 0.3651, 0.5655, 0.4236], ["Ba", 0.7244, 0.5587, 0.3322], ["Y", 0.2699, 0.7095, 0.4591], ["O", 0.5226, 0.9716, 0.8613], ["O", 0.6196, 0.8095, 0.9913], ["O", 0.7344, 0.3203, 0.1845], ["N", 0.4751, 0.2517, 0.1645], ["Ba", 0.3558, 0.4372, 0.1443], ["Y", 0.3177, 0.0221, 0.4983], ["O", 0.1661, 0.0636, 0.2279], ["O", 0.888, 0.2055, 0.7133], ["Ba", 0.6639, 0.0826, 0.9765], ["Y", 0.1176, 0.1414, 0.3805], ["Y", 0.9286, 0.323, 0.5843], ["O", 0.6867, 0.1891, 0.3902], ["Ba", 0.7362, 0.6238, 0.6245], ["Y", 0.4421, 0.8877, 0.9968], ["O", 0.4002, 0.3796, 0.6176], ["Ba", 0.2466, 0.0681, 0.8838], ["N", 0.1866, 0.2259, 0.0406], ["Ba", 0.7788, 0.049, 0.6354], ["Ba", 0.5773, 0.8844, 0.447], ["Y", 0.7364, 0.3094, 0.8014], ["O", 0.9398, 0.9151, 0.6306], ["Ba", 0.4001, 0.8277, 0.7029], ["O", 0.6548, 0.0184, 0.1758], ["O", 0.58, 0.3048, 0.8984], ["O", 0.363, 0.4492, 0.9487], ["O", 0.0023, 0.3516, 0.955], ["O", 0.1652, 0.4863, 0.0597], ["Y", 0.0977, 0.3459, 0.1576], ["O", 0.9546, 0.2454, 0.1885], ["O", 0.065, 0.4803, 0.2835], ["O", 0.8649, 0.6435, 0.4475], ["Y", 0.8372, 0.2558, 0.3304], ["Y", 0.6408, 0.848, 0.1608], ["Ba", 0.0271, 0.0672, 0.0993], ["O", 0.383, 0.8488, 0.4737], ["Y", 0.5664, 0.138, 0.2721], ["O", 0.2101, 0.4574, 0.7675], ["O", 0.5998, 0.5445, 0.4937], ["Y", 0.992, 0.5247, 0.4363]]}, "structure_after_r2scan": {"lattice_angstrom": [[12.592, 0.478, -0.066], [0.478, 12.325, -0.162], [-0.066, -0.162, 11.941]], "sites_fractional": [["O", 0.9631, 0.1867, 0.4824], ["Ba", 0.916, 0.5456, 0.8456], ["O", 0.5152, 0.5146, 0.7544], ["O", 0.3191, 0.0066, 0.0544], ["O", 0.0453, 0.0325, 0.8904], ["Y", 0.4596, 0.3616, 0.8135], ["O", 0.851, 0.3933, 0.4479], ["Ba", 0.2649, 0.6207, 0.8917], ["Ba", 0.2848, 0.8816, 0.2251], ["Ba", 0.9428, 0.8591, 0.8095], ["N", 0.2912, 0.6518, 0.6167], ["O", 0.2272, 0.6829, 0.2336], ["Y", 0.133, 0.5907, 0.6505], ["Ba", 0.3604, 0.3014, 0.4028], ["Y", 0.4286, 0.5307, 0.5856], ["O", 0.0934, 0.6512, 0.4646], ["O", 0.2234, 0.1872, 0.5096], ["Y", 0.3215, 0.1747, 0.1454], ["O", 0.0654, 0.677, 0.8021], ["Ba", 0.9663, 0.8251, 0.4381], ["Y", 0.2147, 0.3212, 0.6465], ["Y", 0.2069, 0.3578, 0.9132], ["O", 0.4811, 0.0681, 0.4463], ["O", 0.4001, 0.7592, 0.9052], ["O", 0.227, 0.3234, 0.2469], ["Y", 0.9827, 0.2045, 0.8751], ["O", 0.0963, 0.2458, 0.7478], ["O", 0.7605, 0.4662, 0.9643], ["Y", 0.6603, 0.8581, 0.8137], ["O", 0.7587, 0.9868, 0.8196], ["Ba", 0.4716, 0.1134, 0.6772], ["Ba", 0.0587, 0.6389, 0.1467], ["Ba", 0.5882, 0.6019, 0.941], ["N", 0.1299, 0.9751, 0.412], ["O", 0.4854, 0.8462, 0.1805], ["N", 0.0701, 0.4324, 0.5705], ["Y", 0.5829, 0.354, 0.1186], ["O", 0.6002, 0.829, 0.6435], ["Ba", 0.0777, 0.0505, 0.6253], ["O", 0.5442, 0.5238, 0.1462], ["O", 0.6831, 0.7464, 0.3015], ["Ba", 0.6516, 0.3622, 0.5469], ["O", 0.3258, 0.2481, 0.7989], ["O", 0.782, 0.718, 0.8079], ["Y", 0.8512, 0.3665, 0.0744], ["O", 0.2997, 0.9947, 0.6461], ["Ba", 0.495, 0.6525, 0.3051], ["O", 0.8229, 0.2282, 0.9666], ["O", 0.616, 0.2512, 0.7172], ["O", 0.8021, 0.4353, 0.6993], ["O", 0.3584, 0.5345, 0.4025], ["Ba", 0.7494, 0.5453, 0.3086], ["Y", 0.2564, 0.6843, 0.4322], ["O", 0.5079, 0.9825, 0.8548], ["O", 0.627, 0.818, 0.9913], ["O", 0.7397, 0.3329, 0.2098], ["N", 0.4817, 0.2446, 0.2099], ["Ba", 0.3282, 0.4873, 0.1724], ["Y", 0.3029, 0.0068, 0.4652], ["O", 0.2699, 0.0927, 0.2855], ["O", 0.8696, 0.2174, 0.7336], ["Ba", 0.6672, 0.1007, 0.9774], ["Y", 0.1117, 0.1515, 0.3716], ["Y", 0.9384, 0.329, 0.6075], ["O", 0.7083, 0.1852, 0.4218], ["Ba", 0.7336, 0.6379, 0.6114], ["Y", 0.4535, 0.8915, 0.9954], ["O", 0.397, 0.3604, 0.6103], ["Ba", 0.2531, 0.0705, 0.8575], ["N", 0.1745, 0.2149, 0.029], ["Ba", 0.7779, 0.0748, 0.626], ["Ba", 0.5701, 0.8716, 0.4482], ["Y", 0.7354, 0.3259, 0.8262], ["O", 0.9258, 0.9217, 0.6126], ["Ba", 0.395, 0.812, 0.6931], ["O", 0.6694, 0.0196, 0.1933], ["O", 0.5881, 0.3112, 0.9411], ["O", 0.3616, 0.4298, 0.9555], ["O", 0.9942, 0.3654, 0.9698], ["O", 0.1568, 0.4903, 0.0561], ["Y", 0.0885, 0.3454, 0.1463], ["O", 0.9923, 0.2154, 0.2268], ["O", 0.962, 0.4789, 0.2241], ["O", 0.8689, 0.6363, 0.4497], ["Y", 0.8484, 0.2474, 0.3453], ["Y", 0.6519, 0.8506, 0.1662], ["Ba", 0.0823, 0.0538, 0.0955], ["O", 0.3699, 0.8283, 0.4271], ["Y", 0.5841, 0.1281, 0.3112], ["O", 0.2045, 0.4647, 0.7671], ["O", 0.5818, 0.5581, 0.487], ["Y", 0.9935, 0.5136, 0.4217]]}, "run_times": ["r²SCAN and HSE06 on the channel's crystal in our DFT code (8 atoms): 26 s on 16 vCPUs (Intel Xeon).", "melt, quench and vibrations of the glass with PET-MAD, 6 runs (92 atoms): 1,623 to 1,756 s each on 4 vCPUs (AMD EPYC).", "r²SCAN relaxation of the glass in our DFT code, 6 runs (92 atoms): 208 to 946 s each on 16 vCPUs (AMD EPYC, Intel Xeon).", "levels of the glass in our DFT code, once with HSE06 and twice with dielectric-dependent PBE0, 6 runs (92 atoms): 275 to 505 s each on 16 vCPUs (AMD EPYC, Intel Xeon).", "melt and quench of the insulator on the channel with PET-MAD, 10 runs (204 atoms): 777 to 1,339 s each on 16 vCPUs (AMD EPYC).", "r²SCAN relaxation of the stack in our DFT code, 10 runs (204 atoms): 144 to 577 s each on 16 vCPUs (AMD EPYC, Intel Xeon)."]}